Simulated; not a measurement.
{"formula": "Ba2CeNbO6", "space_group": "I4/m", "property": "orbital make-up of the electronic states", "method": {"name": "r²SCAN+U (U = 1 eV on Ce), with Löwdin's projections of the states", "program": "dft", "known_error": "We haven't tested it with a U on an f shell, and without a U another choice of orbitals often changes a share by 10 to 60% of itself, and typically moves a centre by 0.1 eV, or by 0.3 for an early metal's d and 0.7 for a metal's p."}, "notes": ["The DFT code projects the states on free atoms' orbitals, made orthogonal by Löwdin's method, and our own script averages over energy, so counts and shares are approximate.", "A shell's centre is the mean energy of the middle 80% of its filled states, over all its element's atoms, and its marks are the means around their 10% and 90% points. Its count includes its share of the bonds, so a formally empty shell has one too.", "What a shell has below the lowest energy that is counted, as in the 2s bands of N, O and F, is left out, so its count can be short.", "Energies are from the valence-band top, and states are counted down to −12 eV, or −17 for Ba 5p. A shell may have gaps between its marks, so its centre is a mean and needn't be a level. Weight in a distant band can pull a mark far out, and the centre too.", "The U lowers the filled states of the shell that it acts on and raises the empty ones, so these figures depend on its size.", "The shares of the highest filled and the lowest empty state are means over any states that are degenerate with them. Those within 0.3 eV can differ, since a flatter band nearby can outweigh that state.", "The rest of the states lies in shells that aren't named, such as most elements' outer s, or in no orbital, as between the atoms. Most metals' empty p shells aren't projected on, so their neighbours' counts and shares take in part of that weight.", "The empty d shell of Ba is projected on for the shares, and not for the counts.", "The d shells of Ba and Ce are wide enough to take in part of the neighbours' states, so their weight in the filled states can be too high.", "These states are calculated without spin–orbit coupling, which would split Ba 5p and Ce 4f.", "The remaining notes are on the crystal's structure and ground state.", "In our tests on UO₂, CeO₂ and CeF₃, the gap in r²SCAN+U was about 1 to 3 eV too narrow (against the measured gaps in Chen and Kaltsoyannis, J. Phys. Chem. C 126, 11426, 2022; Lukens et al., Chemical Science, 2023; and Itoh et al., Journal of Luminescence, 2009).", "r²SCAN+U can choose the wrong magnetic order, or give one to a crystal that really has none."], "caution": "The crystal's structure or ground state is in some doubt; see the notes after the results.", "values": {"filled_shells": {"Ba 5p": {"electrons_per_atom": 5.9, "centre_eV": -13.81, "lower_mark_eV": -14.0, "upper_mark_eV": -13.2}, "Ce 5d": {"electrons_per_atom": 1.2, "centre_eV": -5.15, "lower_mark_eV": -6.6, "upper_mark_eV": -3.9}, "Ce 4f": {"electrons_per_atom": 1.3, "centre_eV": -0.48, "lower_mark_eV": -4.1, "upper_mark_eV": 0.0}, "Nb 4d": {"electrons_per_atom": 2.5, "centre_eV": -6.09, "lower_mark_eV": -6.7, "upper_mark_eV": -5.6}, "O 2p": {"electrons_per_atom": 5.0, "centre_eV": -4.55, "lower_mark_eV": -6.2, "upper_mark_eV": -3.4}}, "shares_within_0.3_eV_of_the_valence_band_top_percent": {"Ce 4f": 99, "Ba 5d": 1}, "shares_within_0.3_eV_of_the_conduction_band_bottom_percent": {"Nb 4d": 59, "Ce 5d": 22, "Ba 5d": 8, "O 2p": 8, "Ce 4f": 1, "the rest": 3}, "shares_of_the_highest_filled_state_percent": {"Ce 4f": 99, "the rest": 1}, "shares_of_the_lowest_empty_state_percent": {"Nb 4d": 62, "Ce 5d": 24, "Ba 5d": 8, "O 2p": 3, "the rest": 3}, "other_spins_edge_below_the_valence_band_top_eV": 3.09, "other_spins_edge_above_the_conduction_band_bottom_eV": 0.06, "top_and_bottom_have_opposite_spins": false}, "structure": {"cell": {"a": 6.054, "c": 8.714}, "sites": [["Ba", "4d", 0, 0.5, 0.25], ["Ce", "2a", 0, 0, 0], ["Nb", "2b", 0, 0, 0.5], ["O", "4e", 0, 0, 0.2699], ["O", "8h", 0.2226, 0.3201, 0]], "relaxed_in": "r²SCAN+U (U = 1 eV on Ce)", "starting_structure": "a guess, made by putting other elements into another crystal's structure, and relaxing or resizing it with learned potentials"}, "ground_state": {"method": "r²SCAN+U", "program": "dft", "energy_above_hull_meV_per_atom": 0, "magnetic_order": "ferromagnetic", "kind_of_order_is_decided_in_this_method": false}, "notes_on_the_results": {"notes": ["The highest energy at which Ba 5p holds most of the states is −13.57 eV, and the next band begins 6.65 eV above that.", "The remaining notes are on the crystal's structure and ground state.", "The magnetic order is undecided, since the lowest states are too close to rank with confidence.", "The electrons with a U may settle in several states, and this is the lowest that a search found in this cell."]}, "run_times": {"this_property": ["r²SCAN+U single point with density of states, 2 runs (10 atoms, 7×7×7 k-mesh, 13×13×13 k-mesh for the density of states, spin-polarised): 90 s to 1.7 min each on 16 vCPUs (Intel Xeon).", "Of these, the runs added for the analysis of the shells (methods run: r²SCAN+U) used 27 vCPU-minutes.", "Of these, the runs added for the analysis of the band edges (methods run: r²SCAN+U) used 24 vCPU-minutes.", "A calculation may also rest on runs that weren't added for it."]}}